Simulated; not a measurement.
{"formula": "FeRu2Ir9", "space_group": "P4/mmm", "property": "plasma frequency and Fermi velocity", "method": {"name": "r²SCAN", "program": "The DFT code and BoltzTraP2 26.3.1", "known_error": "In our tests on 28 metals, its plasma frequencies missed the measured ones by 13% in the median and were mostly too high, most of all in the magnets Fe and FeSn, at 1.7 and 2.6 times the measured."}, "notes": ["BoltzTraP2 interpolated the bands from 14280 irreducible k-points. The sums over the Fermi surface are at 300 K, without spin–orbit coupling. The plasma frequency is Drude's, unscreened. All electrons are taken to have one mean free path λ, which isn't calculated. Correlations that make electrons heavier are left out.", "These are the figures of the magnetic order that is given, and can change much with that order.", "The remaining notes are on the crystal's structure and ground state.", "r²SCAN puts the magnetic metals Cr, Fe and Co too low in energy beside many of their compounds, so one that has been made can seem unstable, most of all where that element is among its competing phases.", "r²SCAN can give a metal moments that are too large, or that the real one lacks, and can choose the wrong order."], "values": {"plasma_frequency_eV": 4.94, "rms_fermi_velocity_1e5_m_per_s": 4.11, "resistivity_times_mean_free_path_1e-16_ohm_m2": 9.29, "lowest_plasma_frequency_eV": 4.03, "highest_plasma_frequency_eV": 5.33, "resistivity_times_mean_free_path_along_best_axis_1e-16_ohm_m2": 8.2, "resistivity_times_mean_free_path_along_worst_axis_1e-16_ohm_m2": 12.7}, "structure": {"cell": {"a": 3.818, "c": 11.484}, "sites": [["Fe", "1a", 0, 0, 0], ["Ru", "2g", 0, 0, 0.3305], ["Ir", "1c", 0.5, 0.5, 0], ["Ir", "2e", 0, 0.5, 0.5], ["Ir", "2h", 0.5, 0.5, 0.3341], ["Ir", "4i", 0, 0.5, 0.1673]], "relaxed_in": "r²SCAN", "starting_structure": "a calculated one from the Alexandria database"}, "ground_state": {"method": "r²SCAN", "program": "dft", "energy_above_hull_meV_per_atom": 1, "magnetic_order": "antiferromagnetic"}, "notes_on_the_results": {"notes": ["The plasma frequency is 5.33 eV in the ab plane and 4.03 along c, with a root mean square of 4.94. On their own k-mesh, these sums have 0.77 states per eV and atom at the Fermi level.", "The resistivity times λ is 8.20 × 10⁻¹⁶ Ω m² in the ab plane and 12.7 along c, with a harmonic mean of 9.29."]}, "run_times": {"this_property": ["r²SCAN single point with band energies, 102 runs (24 atoms, 270 k-points, spin-polarised): from 71 s (bands at 120 k-points) to 4.9 min (bands at 259 k-points) on 16 vCPUs, summing to 3.6 h.", "BoltzTraP2, band interpolation and Boltzmann transport, 5 runs (24 atoms, 36 bands): from 6 s (50 irreducible k-points) to 31 s (1,890 irreducible k-points) on 4 vCPUs (AMD EPYC), summing to 59 s.", "BoltzTraP2, band interpolation and Boltzmann transport, 2 runs (24 atoms, 36 bands): 1.9 min (5,112 irreducible k-points) and 15 min (14,280 irreducible k-points) on 32 vCPUs.", "Together these used 67 vCPU-hours."]}}